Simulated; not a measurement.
{"property": "binding of a point defect to a dislocation", "host": "BP", "host_structure": "zinc-blende", "dislocation": "30° Shockley partial", "burgers_vector": "1/6⟨112⟩, 1.85 Å long", "line": "⟨110⟩", "glide_plane": "{111}", "core": "P core", "form": "glide set, with its core atoms paired along the line", "defect": "Au in place of B", "series": ["Substitutes for B, and its vacancy, at the 30° Shockley partial (P core) in BP, by defect", "Au in place of B at the dislocations of BP, by dislocation"], "definition": "The defect's energy in the perfect crystal less that at its best place found at the core, each over the same cell without it, so that a positive value means attraction. The defect is defined by the atoms added and removed, and may take any shape. The main value has the Fermi level at the middle of each method's own gap, and on each side the charge that HSE06 makes stable there, among those found. The cores' own bands keep their filling.", "cell": "A periodic cell of 576 atoms, 12.8 Å long along the line, has two straight dislocations of opposite sign, joined by a ribbon of intrinsic stacking fault. Each lies 15 Å from the nearest other, and the cell was strained to cancel its mean stress, except along the line. The two cores are chemically unlike, and can carry opposite charges, which shifts each one's electrostatic potential. One dislocation takes the defect.", "method": "Plane-wave PAW DFT in our DFT code, at 0 K, with no vibrations or spin–orbit coupling. Every run has a cutoff of 330 eV (the middle of its fade, and below the program's default for many elements) and Gaussian smearing of 0.01 eV. r²SCAN relaxed the structures, at its own lattice. The values in HSE06 and a dielectric-dependent r²SCAN hybrid (11.4% exact exchange, which is 1/ε∞ in r²SCAN) are single points on those. Each supercell's energy follows our DFT code's search for lower electronic states, magnetic ones included. The reference is a perfect supercell of 576 atoms with the same length along the line. Forces are under 0.02 eV/Å, at the k-point (¼, ¼, ¼). Charged cells have Kumagai and Oba's correction, with r²SCAN's static permittivity (a mean of 8.8), and the two cells are aligned by the potential at the atoms farthest from the cores. A charge counts only where our own test finds its carriers bound to the defect, and not spread through the cell or along a core. A carrier that only a hybrid's own relaxation would trap is missed.", "search": "At the core the learned potential PET-MAD made 68 relaxations, from unlike sites and from random leaps. At each charge of the main search another learned potential relaxed 48 starts. DFT relaxed 21 structures: the lowest of those and some sites picked for their strain or bonding, and at other charges its own lowest and some with a bond opened. The perfect crystal was searched likewise, with 9 in DFT.", "known_errors": "This kind of calculation missed its small check against measurements. In Si, r²SCAN binds neutral O 44% and neutral B 90% more strongly than measured, and neutral Au 53% more weakly, though measurements average over sites. A weaker check of sites, mostly against images of nitride alloys, passed with 9 of 10: in eight cases in GaN, AlN and diamond (four from one experiment) r²SCAN puts the solute on the observed side of the core, as its size alone would, and in GaN it picks the dislocation that gathers more Al, but not the one that gathers more Mg. Binding energies in other hosts, and the charge levels, are unchecked. In 15 repeats, a cell with 1.8 times the atoms changed r²SCAN's binding by 0.025 eV (3%) on average, and by up to 0.08 eV (20%) for a charged dopant in GaAs. In 5, a longer line changed it by 0.016 eV (1%) on average. In 29 random cases, two searches from different seeds, one twice as wide and neither with exchanges of atoms, gave main values within 0.05 eV in 25. For a vacancy and an interstitial in SiC they differed by 0.6 and 0.7 eV (19 and 66%). In 6 cases the energy at some charge differed by over 0.1 eV, so the other charges and the levels are less sure. On 67 bindings in 14 semiconductors, r²SCAN in VASP differed by 0.024 eV (2%) on average, and at most by 0.18 eV (43%), for Cu in InP. That leaves out five in which VASP ended in another spin state, and those in which it gave no value. In 58 tests of r²SCAN, PBEsol and RPBE on small cells, these settings gave forces within 0.5% of those at 600 eV with the default cores.", "charge": {"at_the_core": 0, "in_the_perfect_crystal": 0}, "binding_energy_eV": {"r²SCAN": 2.37, "HSE06": 2.46, "dielectric-dependent r²SCAN hybrid": 2.47}, "agreement": "All find attraction. They span 0.10 eV, or 4% of their mean size.", "by_charge": {"+2": {"r²SCAN at the core": "leaves holes in a band", "r²SCAN in the perfect crystal": "4 P at 2.25–2.30 Å, 0.0 μB, and metastable, as freeing carriers to a band gains 0.14 eV"}, "+1": {"r²SCAN at the core": "not calculated", "r²SCAN in the perfect crystal": "4 P at 2.25–2.30 Å, 1.0 μB"}, "0": {"r²SCAN at the core": "4 P at 2.25–2.32 Å, 0.0 μB", "r²SCAN in the perfect crystal": "4 P at 2.26 Å, 0.0 μB", "binding_eV": {"r²SCAN": 2.37, "HSE06": 2.46}}, "−1": {"r²SCAN at the core": "4 P at 2.23–2.34 Å, 1.0 μB", "r²SCAN in the perfect crystal": "4 P at 2.25–2.28 Å, 1.0 μB", "binding_eV": {"r²SCAN": 2.27, "HSE06": 2.31}}, "−2": {"r²SCAN at the core": "4 P at 2.22–2.36 Å, 0.0 μB, but not stable while the clean core is neutral, so the core itself may hold these carriers", "r²SCAN in the perfect crystal": "4 P at 2.25 Å, 0.0 μB"}}, "charge_levels": {"about": "Transitions between the charges that count, in eV above the perfect crystal's valence edge, so with no shallow, hydrogen-like ones. HSE06 has only the charges that r²SCAN makes stable, or nearly so, in or near its gap, at the core or in the crystal. The core's are given only within the window in which the clean core stays neutral, as judged by the clean array's bands and by opening a bond to trap two carriers.", "r²SCAN": {"crystal's_gap": 1.42, "in_the_perfect_crystal": {"+1/0": 0.19, "0/−1": 0.78, "−1/−2": 1.38}, "window": [0.15, 1.15], "at_the_core": {"0/−1": 0.88}, "binding_eV_with_the_Fermi_level_at_the_window's_ends": [2.33, 2.27]}, "HSE06": {"crystal's_gap": 1.96, "in_the_perfect_crystal": {"+1/0": 0.35, "0/−1": 1.02, "−1/−2": 1.69}, "window": [0.16, 1.68], "at_the_core": {"0/−1": 1.17}, "binding_eV_with_the_Fermi_level_at_the_window's_ends": [2.28, 2.31]}}, "by_place": {"about": "r²SCAN's binding at each unlike place that it relaxed, with the charge 0 there and in the perfect crystal.", "columns": ["x from the core's middle (Å)", "y", "the clean site's volume (% over the crystal's)", "nearest atoms", "binding (eV)"], "rows": [[-1.6, 0.0, 7.5, "4 P at 2.25–2.32 Å", 2.37], [1.5, -0.1, 7.2, "4 P at 2.24–2.31 Å", 2.22], [0.3, 2.5, 5.9, "4 P at 2.27–2.34 Å", 1.94], [0.3, 2.4, 7.0, "4 P at 2.27–2.35 Å", 1.93], [-6.6, -7.9, 0.0, "4 P at 2.26 Å", 0.04, "between the dislocations"], [0.8, -5.5, -3.3, "4 P at 2.23–2.25 Å", -0.49]]}, "structures_in_r²SCAN": {"about": "Of the main states. Atoms are given in Å from the guest, with z along the line, and at the core y normal to {111}. The crystal's nearest neighbours are 1.96 Å apart. A Löwdin charge depends on its basis, and suits only a comparison of the two places.", "clean_core": {"period_ang": 6.42, "in_6.42_ang_of_line": {"rings_of_3_4_5_or_7_atoms": {"5": 3}, "atoms_without_their_four_usual_neighbours": {"P bonded to 3 B and 1 P": 2}}, "shortest_and_longest_bonds_ang": {"B–P": [1.9, 2.08], "P–P": [2.35, 2.35]}, "least_and_greatest_bond_angle_deg": [92, 123]}, "at_the_core": {"ang_from_the_core's_middle": 1.7, "side": "level with its middle", "clean_site's_Voronoi_volume_percent_over_the_crystal's": 7.5, "clean_site's_neighbours": {"P": 4}, "electron's_potential_energy_at_the_clean_site_over_the_far_atoms'_eV": -0.69, "nearest_atoms": "4 P at 2.25–2.32 Å", "ang_off_its_site": 0.07, "host_atoms_that_moved_over_0.3_bonds": 0, "Lowdin_charge_e": 0.79, "moment_added_to_the_cell_muB": 0.0, "atoms": ["Au 0.00 0.00 0.00", "P 1.80 -0.90 -1.00", "P 0.27 2.18 0.51", "P -1.22 -0.70 1.77", "P -1.17 -0.89 -1.79", "B -0.76 2.59 -1.23", "B 1.61 -2.76 -0.43", "B -0.13 -0.08 -3.23", "B -2.87 -0.04 -1.54", "B -1.17 -2.68 1.45", "B -0.20 0.00 3.29", "P -0.26 -3.35 -0.23", "P 0.15 1.89 -2.85", "B -2.96 0.00 1.73", "B -0.79 2.70 2.00", "B 2.16 2.64 0.66", "B 3.42 -0.03 -0.68"]}, "in_the_perfect_crystal": {"nearest_atoms": "4 P at 2.26 Å", "ang_off_its_site": 0.01, "host_atoms_that_moved_over_0.3_bonds": 0, "Lowdin_charge_e": 0.8, "moment_added_to_the_cell_muB": 0.0, "relaxation_volume_from_the_cell's_pressure_ang3": 16.9, "atoms": ["Au 0.00 0.00 0.00", "P -0.04 2.26 -0.09", "P 1.06 -0.86 1.80", "P 1.16 -0.71 -1.80", "P -2.14 -0.72 0.09", "B 0.04 0.01 -3.23", "B 0.00 -0.04 3.23", "B -2.81 0.01 -1.59", "B -0.95 2.65 1.59", "B 2.82 -0.04 1.61", "B 0.98 -2.64 -1.61", "B 1.87 2.65 -0.04", "B -1.88 -2.65 0.04", "B -0.96 2.73 -1.68", "B -2.90 0.00 1.68", "B 2.91 0.00 -1.67", "B 0.97 -2.75 1.67"]}}, "run_times": ["r²SCAN relaxation of the host alone in the dipole's cell, with a search for lower electronic states, in our DFT code (576 atoms): 23 s on one H100.", "a search of a defect's sites and shapes, with the learned potential PET-MAD, 2 runs (576 atoms): 353 to 383 s each on 16 vCPUs (AMD EPYC 9755).", "r²SCAN relaxation of the defect in the dipole's cell, with a search for lower electronic states, in our DFT code, 21 runs (576 atoms): 24 to 54 s each on one H100.", "relaxations with a learned potential, and not DFT, 9 runs (576 atoms): 3 to 11 s each on one shared H100.", "HSE06 single point of the defect in the dipole's cell, with a search for lower electronic states, in our DFT code, 3 runs (576 atoms): 36 to 38 s each on one H100.", "HSE06 single point of the host alone in the dipole's cell, with a search for lower electronic states, in our DFT code (576 atoms): 33 s on one H100.", "r²SCAN relaxation of carriers that the clean core traps, in the dipole's cell, with a search for lower electronic states, in our DFT code, 2 runs (576 atoms): 20 to 26 s each on one H100.", "HSE06 single point of carriers that the clean core traps, in the dipole's cell, with a search for lower electronic states, in our DFT code (576 atoms): 36 s on one H100.", "dielectric-dependent r²SCAN hybrid single point of the defect in the dipole's cell, with a search for lower electronic states, in our DFT code (576 atoms): 44 s on one H100.", "dielectric-dependent r²SCAN hybrid single point of the host alone in the dipole's cell, with a search for lower electronic states, in our DFT code (576 atoms): 44 s on one H100.", "r²SCAN relaxation of the host alone in the perfect supercell, with a search for lower electronic states, in our DFT code (576 atoms): 20 s on one H100.", "r²SCAN relaxation of the defect in the perfect supercell, with a search for lower electronic states, in our DFT code, 9 runs (576 atoms): 24 to 45 s each on one H100.", "HSE06 single point of the defect in the perfect supercell, with a search for lower electronic states, in our DFT code, 5 runs (576 atoms): 35 to 57 s each on one H100.", "HSE06 single point of the host alone in the perfect supercell, with a search for lower electronic states, in our DFT code (576 atoms): 32 s on one H100.", "dielectric-dependent r²SCAN hybrid single point of the defect in the perfect supercell, with a search for lower electronic states, in our DFT code (576 atoms): 59 s on one H100.", "dielectric-dependent r²SCAN hybrid single point of the host alone in the perfect supercell, with a search for lower electronic states, in our DFT code (576 atoms): 41 s on one H100."]}